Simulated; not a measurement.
{"formula": "Co3Cr3Sb2O16", "space_group": "P1", "property": "Mössbauer parameters", "of": {"nucleus": "121Sb"}, "method": {"name": "r²SCAN", "program": "dft", "known_error": "In our tests its isomer shifts missed 16 measured ones by 0.5 mm/s on average, and its quadrupole couplings missed 83 measured ones of various elements, three of them Sb's, by 10% in the median."}, "notes": ["The parameters are for atoms at rest. Velocities are for the γ ray of 37.13 keV. They are calculated without the U, on the structure and in the magnetic order that r²SCAN+U gave. The coupling is eQVzz, for the ground level's tabulated quadrupole moment Q of −543 mb (Stone, IAEA, INDC(NDS)-0833, 2021). A site's number counts its element's sites in the structure's order.", "The hyperfine field rests on the calculated magnetic order, leaves out its orbital and dipolar parts, and isn't given as a value. At Sb in Pd₂MnSb it was 15% too large (Phys. Rev. C 13, OSTI 7362589).", "The isomer shift is against InSb, from the density at the nucleus by a straight line that is fitted to the measured shifts of 16 sites. In our tests that line put InSb itself at +0.47 mm/s, and not at zero. How well it ranks similar crystals hasn't been tested.", "Spin–orbit coupling is left out, which can move the gradients at and beside Sb. In our tests it moved some heavy elements' by next to nothing, and Bi's in Bi₂Se₃ by over half.", "The gradients are those of the magnetic state, whose order, uneven filling of the orbitals or slight distortion can give a site a gradient or an asymmetry that the structure's symmetry forbids.", "The remaining notes are on the crystal's structure and ground state.", "In our tests on oxides, the gap in r²SCAN with a U missed measured ones by 0.5 eV on average, and was about as often too wide as too narrow.", "r²SCAN+U can choose the wrong magnetic order, or give one to a crystal that really has none."], "caution": "The crystal's structure or ground state is in some doubt; see the notes after the results.", "structure": {"cell": {"a": 5.689, "b": 5.705, "c": 9.13, "alpha": 88.79, "beta": 88.94, "gamma": 60.29}, "sites": [["Co", "1a", 0, 0, 0], ["Co", "1a", 0.0047, 0.5064, -0.0016], ["Co", "1a", 0.8257, 0.3345, 0.4947], ["Cr", "1a", 0.33, 0.831, 0.4883], ["Cr", "1a", 0.3397, 0.3334, 0.5098], ["Cr", "1a", 0.5018, -0.0024, 0.992], ["Sb", "1a", 0.5234, 0.4953, 0.7756], ["Sb", "1a", 0.8434, 0.8192, 0.2722], ["O", "1a", 0.0054, -0.007, 0.3892], ["O", "1a", 0.0098, 0.4858, 0.3833], ["O", "1a", 0.1387, 0.6844, 0.1183], ["O", "1a", 0.1604, 0.1644, 0.0951], ["O", "1a", 0.1636, 0.1686, 0.5883], ["O", "1a", 0.2131, 0.6452, 0.6272], ["O", "1a", 0.3483, 0.3283, 0.8931], ["O", "1a", 0.3431, 0.8382, 0.8877], ["O", "1a", 0.4962, 0.4918, 0.3898], ["O", "1a", 0.5063, 0.9904, 0.3894], ["O", "1a", 0.653, 0.6467, 0.6141], ["O", "1a", 0.6536, 0.1985, 0.626], ["O", "1a", 0.6865, 0.6885, 0.1177], ["O", "1a", 0.6947, 0.1285, 0.1199], ["O", "1a", 0.8527, 0.836, 0.8943], ["O", "1a", 0.8593, 0.329, 0.8833]], "relaxed_in": "r²SCAN+U (U = 2.3 eV on Co and 1 eV on Cr)", "starting_structure": "a calculated one from the Materials Project"}, "values": {"sites": {"Sb1": {"isomer_shift_mm_per_s": 6.98, "quadrupole_coupling_mm_per_s": 3.24, "Vzz_1e21_V_per_m2": -7.38, "asymmetry": 0.58, "Vzz_axis": "at 48° to its shortest bond (to O)", "contact_hyperfine_field_T": null}, "Sb2": {"isomer_shift_mm_per_s": 7.04, "quadrupole_coupling_mm_per_s": 3.63, "Vzz_1e21_V_per_m2": -8.29, "asymmetry": 0.64, "Vzz_axis": "at 40° to its shortest bond (to O)", "contact_hyperfine_field_T": null}}, "mean_isomer_shift_mm_per_s": 7.01}, "ground_state": {"method": "r²SCAN+U", "program": "dft", "energy_above_hull_meV_per_atom": 167, "magnetic_order": "ferromagnetic", "kind_of_order_is_decided_in_this_method": false}, "notes_on_the_results": {"notes": ["At Sb1 the calculation gives a contact hyperfine field of +39.7 T, counted as positive along the crystal's net spin moment.", "At Sb2 the calculation gives a contact hyperfine field of +16.3 T, counted as positive along the crystal's net spin moment.", "By Löwdin's projections, Sb1's valence shell holds 1.03 s and 1.72 p electrons, of which the p orbital along the axis of Vzz holds 0.60 electrons, and the two across it 0.56 each on average; Sb2's valence shell holds 1.03 s and 1.72 p electrons, of which the p orbital along the axis of Vzz holds 0.60 electrons, and the two across it 0.56 each on average. These counts move charge from anions to cations, so they compare only between sites with like neighbours, and to about 0.03 electron. In our tests an imbalance of under 0.2 electron followed the gradient poorly. In a few test crystals an s electron was worth about −19 mm/s of shift, and a p electron +1.", "The remaining notes are on the crystal's structure and ground state.", "The magnetic order is undecided, since the lowest states are too close to rank with confidence.", "The electrons with a U may settle in several states, and this is the lowest that a search found in this cell."]}, "run_times": {"this_property": ["r²SCAN single point, 3 runs (24 atoms, spin-polarised): from 87 s (48 k-points) to 5.9 min (168 k-points) on 16 vCPUs (AMD EPYC), summing to 11 min.", "r²SCAN single point with electric field gradients (24 atoms, 168 k-points, spin-polarised): 4.2 min on 16 vCPUs (AMD EPYC).", "Together these used 4.0 vCPU-hours."]}}